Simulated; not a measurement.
{"formula": "RbMgScBr6", "space_group": "P-31c", "property": "lattice thermal conductivity", "of": {"temperature_K": 300}, "method": {"name": "the phonons' Boltzmann equation with three-phonon, four-phonon and isotope scattering, and wave-like tunnelling between branches, on forces from r²SCAN+rVV10", "program": "The DFT code, phono3py 4.13 and FourPhonon 1.3, with our own scripts for the force constants", "known_error": "In our tests near 300 K, some in PBEsol, crystals that were too anharmonic for this method or had imaginary modes came out at 0.3 to 4 times the measured value."}, "notes": ["The crystal is taken as perfectly ordered, and any mixing of its elements on one kind of site, as in a solid solution, would usually lower the conductivity, and greatly if their masses differ widely.", "Wavevectors q are in the reciprocal axes of the conventional cell.", "The remaining notes are on the crystal's structure and ground state.", "The gap of a halide in r²SCAN+rVV10 is typically 25 to 35% too narrow, by our tests."], "caution": "Some of these results are doubtful; see the notes after them.", "values": {"conductivity_W_per_m_K": null}, "structure": {"cell": {"a": 6.862, "c": 14.996}, "sites": [["Rb", "2b", 0, 0, 0], ["Mg", "2c", "1/3", "2/3", 0.25], ["Sc", "2d", "2/3", "1/3", 0.25], ["Br", "12i", 0.0017, 0.3703, 0.6479]], "relaxed_in": "r²SCAN+rVV10", "starting_structure": "a calculated one from the Alexandria database"}, "ground_state": {"method": "r²SCAN+rVV10", "program": "dft", "energy_above_hull_meV_per_atom": 28, "magnetic_order": "none"}, "notes_on_the_results": {"notes": ["The conductivity isn't settled, since at 300 K the calculated widths of its phonons are on average 8.9% of their frequencies, and we trust this perturbation theory only up to 8%. The fitted force constants give no imaginary phonon.", "The solution itself came to 0.48 W/(m K), as a mean over directions. That and the figures below may be far off, and count as no values. In our tests, crystals that were too anharmonic mostly came out at 0.4 to 0.9 times their measured conductivities, but CuI at 4 times. The force constants were fitted to the forces in 78 randomly displaced supercells, with Born charges found by perturbation theory with r²SCAN.", "By direction, the solution came to 0.57 W/(m K) in the plane of a and b, and 0.30 along c.", "The heat capacity is 1.17 MJ/(m³ K). In displacements as large as classical thermal motion's, the cubic forces are 23% of the harmonic ones. The strongest bonds set that figure, which says little of a loosely held atom. Over all the modes, most of which carry little heat, the phonons' widths are on average 8.9% of their frequencies. Four-phonon collisions make 17% of the scattering of those that carry the heat.", "Half of the heat is carried by phonons below 26 cm⁻¹, and nine tenths below 121, in a spectrum that reaches 320 and whose widest gap runs from 150 to 172. Half is carried by free paths of over 2.6 nm, in modes that hold 2.9% of the heat capacity. Half is carried by phonons that are faster than 1.3 km/s, and half by those that live longer than 2.2 ps. These medians follow whichever modes still carry the heat, so more scattering can raise them.", "By frequency, in steps of 50 cm⁻¹ from zero, the shares of the heat are 71, 17, 5, 0, 2 and 5%, with 1% above 300. By branch, counted from the lowest at each wavevector, the first 6 carry 12, 19, 12, 9, 7 and 5%, and the other 48 together 37%.", "These are the 8 modes with the largest shares of the heat on this mesh of 405 wavevectors, each with its number of equivalent wavevectors, its frequency, speed and lifetime, and their joint share: branch 2 at q = (1/9, 0, 1/5), ×12, 12 cm⁻¹, 2.1 km/s, 15 ps, 7.6%; branch 2 at q = (1/9, 0, 0), ×6, 13 cm⁻¹, 2.0 km/s, 15 ps, 4.3%; branch 3 at q = (1/9, 0, 0), ×6, 20 cm⁻¹, 3.2 km/s, 4.2 ps, 3.4%; branch 4 at q = (1/9, 0, 1/5), ×12, 22 cm⁻¹, 2.4 km/s, 3.7 ps, 2.6%; branch 1 at q = (1/9, 0, 1/5), ×12, 9 cm⁻¹, 1.2 km/s, 13 ps, 2.5%; branch 3 at q = (1/9, 1/9, 0), ×6, 19 cm⁻¹, 1.8 km/s, 9.3 ps, 1.6%; branch 6 at q = (1/9, 1/9, 0), ×6, 35 cm⁻¹, 2.9 km/s, 3.5 ps, 1.6%; branch 3 at q = (0, 0, 1/5), ×2, 9 cm⁻¹, 1.9 km/s, 20 ps, 1.5%. The modes nearest Γ also stand for the longer waves that the mesh misses, so their shares, and those of the lowest frequencies, depend on the mesh. The four-phonon rates are sampled at random, so the lifetime and share of a mode that is scattered mostly that way can be far off.", "It would be 15% higher without four-phonon scattering, the same with one isotope of each element, and the same by relaxation times, which treat every collision as resisting the flow. Tunnelling between modes gives 44% of it, or 0.21 W/(m K), which is left out of the shares of the heat above. Our own correction for the longest sound waves, which phono3py's mesh samples poorly, gives 6% of the conductivity. In grains of 100 nm, whose walls scatter every phonon, it is 0.46 W/(m K), or 96% as much. That includes 0.21 W/(m K) of tunnelling, which was calculated again with the walls' scattering added to the modes' widths. Of the heat in those grains, tunnelling aside, half is carried below 30 cm⁻¹ and nine tenths below 124, and the lowest three branches carry 39%. With tunnelling, the conductivity within such a grain is 0.54 W/(m K) along a, 0.54 along b and 0.28 along c. Tunnelling isn't calculated again for the mean values without four-phonon scattering and with one isotope of each element, but is held at 0.21 W/(m K).", "By the fitted force constants, the lowest optical mode at Γ is 24 cm⁻¹, moving the atoms mostly perpendicular to c, with 89% of its kinetic energy on Br; and the lowest mode of the waves that double the cell, at M, is 11 cm⁻¹, with 93% of its kinetic energy on Br. Under 40 cm⁻¹ the fit can be off by tens of cm⁻¹, and can hide a weak instability. A mode can be low because its atoms are heavy, so these shares needn't show which atom is held most loosely.", "At 300 K its phonons are strongly damped. Heat then also shifts their frequencies, which is left out, and can change the value by a third or more.", "In its harmonic spectrum, by frozen waves, a mode at Γ or on the zone's boundary is too soft, beside the calculation's noise, to be sure of its frequency or that it's real."]}, "run_times": {"this_property": ["Drawing of randomly displaced supercells: 1 s on 4 vCPUs (AMD EPYC).", "r²SCAN+rVV10 single point, 80 runs: from 5 s (54 atoms, 2 k-points) to 45 s (90 atoms, 2 k-points) on 16 vCPUs, summing to 19 min.", "r²SCAN+rVV10 single point, 2 runs (54 atoms, 1 k-point): 8 s each on 4 vCPUs (AMD EPYC).", "r²SCAN DFPT permittivity and Born charges with their ground state (18 atoms, 32 k-points, further k-points of its own for the field's response): 23 s on 16 vCPUs (Intel Xeon).", "phono3py and FourPhonon, phonon Boltzmann transport with three-phonon scattering and randomly sampled four-phonon processes, after a fit of force constants to given forces (18 atoms, 405 three-phonon q-points): 3.7 min on 16 vCPUs (AMD EPYC).", "Together these used 6.2 vCPU-hours."]}}